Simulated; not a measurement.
{"formula": "Cu2Ga2Te3S", "space_group": "C2", "property": "large polarons", "method": {"name": "r²SCAN+rVV10, by Fröhlich's model and Feynman's solution of it, from the band masses, the Born charges and the vibrations at Γ, with the response to a field in r²SCAN", "program": "dft", "known_error": "In our tests on six simple semiconductors and halides, the electrons' coupling lay within 20% of the value that follows from measurements in five (listed by Devreese, arXiv:cond-mat/0004497) and was half of it in CuCl (whose measured phonon we took from memory), and holes, edges of d or f bands and compounds of Pb, Bi or Po weren't tested."}, "notes": ["Spin–orbit coupling is left out. Where an edge is made of the levels of Te, other than s levels, it can change that carrier's mass severalfold, and the other values change with the mass.", "Masses are in electron masses, at the polar phonons' energy from each band edge, and α is the Fröhlich coupling. The model leaves out short-range forces, which can trap a carrier whatever its α.", "Here k is in the reciprocal vectors of the cell that is given.", "The remaining notes are on the crystal's structure and ground state.", "r²SCAN+rVV10 puts Cu's and Ag's filled d levels too high, so such a compound's gap is typically 0.6 to 1.1 eV too narrow, and can close."], "caution": "Some of these results are doubtful; see the notes after them.", "structure": {"cell": {"a": 12.885, "b": 5.837, "c": 5.816, "beta": 116.17}, "sites": [["Cu", "4c", 0.113, 0, 0.8357], ["Ga", "4c", 0.1194, 0.4545, 0.3866], ["Te", "2a", 0, 0.7312, 0], ["Te", "4c", 0.2495, 0.7221, 0.7656], ["S", "2b", 0, 0.2252, 0.5]], "relaxed_in": "r²SCAN+rVV10", "starting_structure": "a calculated one, made by putting other elements into a structure from the Materials Project or the Crystallography Open Database and relaxing it with the learned potential PET-OMat"}, "values": {"electron_frohlich_coupling": 0.115, "electron_polaron_binding_meV": 3.3, "electron_polaron_mass_m_e": 0.11, "hole_frohlich_coupling": 0.219, "hole_polaron_binding_meV": 6.4, "hole_polaron_mass_m_e": 0.36, "mean_longitudinal_polar_phonon_meV": 29}, "ground_state": {"method": "r²SCAN+rVV10", "program": "dft", "energy_above_hull_meV_per_atom": 29, "magnetic_order": "none"}, "notes_on_the_results": {"notes": ["ε∞ is 10.68 and ε₀ is 12.9, and 1/ε∞ − 1/ε₀, as a mean over directions, is 0.0159. The longitudinal polar modes that screen most lie between 20 and 40 meV.", "Electrons, at Γ: the conductivity mass is 0.11, and α uses ⟨√m⟩² = 0.11. Summed over the polar modes, α is 0.12, and with a mean phonon of 28 meV the length √(ħ/2mω) is 35.5 Å. The polaron is bound by 3.3 meV, and its mass is 0.11. Another valley at the zone-boundary point k = (0.5, 0.5, −0.5), 0.13 eV further from the gap, is left out.", "Holes, at Γ: the conductivity mass is 0.34, and α uses ⟨√m⟩² = 0.41. Summed over the polar modes, α is 0.22, and with a mean phonon of 29 meV the length √(ħ/2mω) is 17.8 Å. The polaron is bound by 6.4 meV, and its mass is 0.36. With the band's anisotropy, the coupling adds to the polaron's mass, to first order, as α = 0.31 would in a round band. By direction and band, the masses run from about 0.10 to 2.1 or more, so one mass stands for them only roughly.", "Each band within 0.12 eV of an edge is calculated out to 0.4 Å⁻¹ from it, and interpolated smoothly between the calculated directions. The conductivity mass is from the carriers' mean squared speed in those bands, by Boltzmann's weights. Their kT is set to two fifths of the phonons' energy, so that a parabolic band's current would be carried at that energy.", "For the coupling and the range of masses, a band is taken as a parabola in each direction, which understates α and the polaron's mass where it flattens further out. Where it doesn't reach the phonons' energy, the parabola is fitted where it comes nearest to that, and is rough. In the coupling, a split-off band counts by its Boltzmann factor at 300 K, or is left out if it's over 0.04 eV away and flat in some direction. A polaron's mass is the conductivity mass times the factor that Feynman's whole solution gives for the ellipsoid that best fits its band.", "With so narrow a calculated gap, ε∞ and a light band's mass can be far off, and the polarons' values with them."]}, "run_times": {"this_property": ["r²SCAN+rVV10 finite-difference Γ-point phonons with their ground state (8 atoms, 135 k-points): 3.4 min on 16 vCPUs (AMD EPYC).", "r²SCAN DFPT permittivity and Born charges with their ground state (8 atoms, 135 k-points, 320-point k-mesh for the density and further k-points of its own for the field's response): 3.1 min on 16 vCPUs (AMD EPYC).", "r²SCAN+rVV10 single point with band energies (8 atoms, 135 k-points, bands at 105 k-points): 13 s on 16 vCPUs (AMD EPYC).", "r²SCAN+rVV10 single point with band energies, 4 runs (8 atoms, 135 k-points): from 20 s (bands at 25 k-points) to 1.8 min (bands at 169 k-points) on 4 vCPUs, summing to 3.0 min.", "Together these used 2.0 vCPU-hours."]}}